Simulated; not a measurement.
{"formula": "MnBC5O5Cl2", "space_group": "Fdd2", "property": "magnetic ground state among collinear orders", "method": {"name": "r²SCAN+U+rVV10 (U = 1.7 eV on Mn)", "program": "dft", "known_error": "On oxides and halides with a U in our tests, it told rightly whether a magnet has a net moment or is an antiferromagnet in 158 of 184, missed measured ordered moments by 0.3 μB on average, and gave an order to 10 of 11 that really have none. Its competing phases and elements may have used any of our builds. Put on one zero, their energies agreed within 0.13 meV per atom in nine of ten, but about one magnetic run in fifty ended in another state."}, "notes": ["In our tests on oxides, the gap in r²SCAN with a U missed measured ones by 0.5 eV on average, and was about as often too wide as too narrow."], "structure": {"cell": {"a": 6.55, "b": 23.412, "c": 11.868}, "sites": [["Mn", "8a", 0, 0, 0], ["B", "8a", 0, 0, 0.1766], ["C", "8a", 0, 0, 0.8453], ["C", "16b", 0.0016, 0.2152, 0.2702], ["C", "16b", 0.1231, 0.071, 0.0064], ["O", "8a", 0, 0, 0.7492], ["O", "16b", 0.0549, 0.3652, 0.2621], ["O", "16b", 0.1004, 0.0572, 0.538], ["Cl", "16b", 0.0208, 0.4371, 0.7594]], "relaxed_in": "r²SCAN+U+rVV10 (U = 1.7 eV on Mn)", "starting_structure": "a measured one from the Crystallography Open Database"}, "values": {"magnetic_order": "none", "kind_of_order_is_decided_in_this_method": true, "net_moment_μB_per_formula_unit": 0.0}, "ground_state": {"method": "r²SCAN+U+rVV10", "program": "dft", "energy_above_hull_meV_per_atom": 664}, "notes_on_the_results": {"notes": ["Its volume ends 6% smaller than in the measured structure from which it began. The calculation leaves out thermal and zero-point expansion.", "No moments survive from a start with parallel spins."]}}